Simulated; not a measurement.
{"formula": "Ba6SbTe2I3", "space_group": "C2/m", "property": "orbital make-up of the electronic states", "method": {"name": "r²SCAN+rVV10, with Löwdin's projections of the states", "program": "our DFT code", "known_error": "In our tests on 61 crystals, our DFT code and VASP agreed within 0.05 eV on a centre and 1 point on a share nine times in ten, but another choice of orbitals often changes a share by 10 to 60% of itself, and typically moves a centre by 0.1 eV, or by 0.3 for an early metal's d and 0.7 for a metal's p."}, "notes": ["Our DFT code projects the states on free atoms' orbitals, made orthogonal by Löwdin's method, and our own script averages over energy, so counts and shares are approximate.", "A shell's centre is the mean energy of the middle 80% of its filled states, over all its element's atoms, and its marks are the means around their 10% and 90% points. Its count includes its share of the bonds, so a formally empty shell has one too.", "Energies are from the Fermi level, and states are counted down to −17 eV. A shell may have gaps between its marks, so its centre is a mean and needn't be a level. Weight in a distant band can pull a mark far out, and the centre too.", "Densities of states are of both spins, and are converged to about 5%, except beside narrow peaks and in dips. Those at the Fermi level are averaged over about 0.1 eV, so beside a steep edge they take in its tail.", "The rest of the states lies in shells that aren't named, such as most elements' outer s, or in no orbital, as between the atoms. Most metals' empty p shells aren't projected on, so their neighbours' counts and shares take in part of that weight.", "The empty d shell of Ba is projected on for the shares, and not for the counts.", "The d shell of Ba is wide enough to take in part of the neighbours' states, so its weight at the Fermi level can be too high.", "These states are calculated without spin–orbit coupling, which would split Ba 5p, I 5p, Sb 5p and Te 5p."], "structure": {"cell": {"a": 8.621, "b": 14.928, "c": 8.528, "beta": 109.73}, "sites": [["Ba", "4i", 0.2512, 0, 0.7683], ["Ba", "8j", 0.2409, 0.1642, 0.2303], ["Sb", "2a", 0, 0, 0], ["Te", "4g", 0, 0.3335, 0], ["I", "2d", 0, 0.5, 0.5], ["I", "4h", 0, 0.1684, 0.5]], "relaxed_in": "r²SCAN+rVV10", "starting_structure": "a calculated one from the Alexandria database"}, "values": {"filled_shells": {"Ba 5p": {"electrons_per_atom": 6.0, "centre_eV": -15.0, "lower_mark_eV": -15.3, "upper_mark_eV": -14.6}, "Sb 5s": {"electrons_per_atom": 1.8, "centre_eV": -8.93, "lower_mark_eV": -9.5, "upper_mark_eV": -8.9}, "Sb 5p": {"electrons_per_atom": 5.0, "centre_eV": -2.12, "lower_mark_eV": -2.6, "upper_mark_eV": -2.1}, "Te 5s": {"electrons_per_atom": 1.8, "centre_eV": -11.8, "lower_mark_eV": -13.1, "upper_mark_eV": -11.8}, "Te 5p": {"electrons_per_atom": 5.4, "centre_eV": -3.56, "lower_mark_eV": -3.9, "upper_mark_eV": -3.3}, "I 5p": {"electrons_per_atom": 5.7, "centre_eV": -5.53, "lower_mark_eV": -5.8, "upper_mark_eV": -5.3}}, "states_at_the_fermi_level_per_eV_per_atom": 0.38, "mean_states_per_eV_per_atom_in_ranges_from_the_fermi_level": {"−1.5 to 0 eV": 0.11, "−0.3 to 0 eV": 0.32, "0 to 0.3 eV": 0.49, "0 to 1.5 eV": 0.73}, "shares_at_the_fermi_level_percent": {"Ba 5d": 89, "I 5p": 2, "Te 5p": 1, "Sb 5p": 1, "the rest": 7}, "states_at_the_fermi_level_per_eV_per_atom_of_its_element": {"Ba 5d": 0.68, "Sb 5s": 0.001, "Sb 5p": 0.055, "Te 5s": 0.001, "Te 5p": 0.033, "I 5p": 0.031}}, "ground_state": {"method": "r²SCAN+rVV10", "program": "our DFT code", "energy_above_hull_meV_per_atom": 0, "magnetic_order": "none"}, "notes_on_the_results": {"notes": ["Within 1.5 eV of the Fermi level the density of states, per eV and atom and averaged over about 0.1 eV, is highest (1.02) at the upper end of that range. Unaveraged, it is under 0.002, as in a gap or a very light band, from about −2.00 to −0.75 eV."]}, "run_times": {"this_property": ["Our DFT code, r²SCAN+rVV10 single point with density of states, 2 runs (12 atoms, 5×5×5 k-mesh, 648-point k-mesh for the density of states): 82 s to 1.9 min each on 16 vCPUs (Intel Xeon).", "Of these, the runs added for the analysis of the shells (methods run: r²SCAN+rVV10) used 22 vCPU-minutes.", "Of these, the runs added for the analysis of the Fermi level (methods run: r²SCAN+rVV10) used 30 vCPU-minutes.", "A calculation may also rest on runs that weren't added for it."]}}